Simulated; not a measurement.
{"formula": "C14H26NiO6", "space_group": "P-1", "property": "magnetic ground state among collinear orders", "method": {"name": "r²SCAN+rVV10", "program": "dft", "known_error": "On insulators without a U in our tests, it told rightly whether a magnet has a net moment or is an antiferromagnet in 124 of 135, missed measured ordered moments by 0.4 μB on average, and gave an order to 9 of 22 that really have none. Its competing phases and elements may have used any of our builds. Put on one zero, their energies agreed within 0.13 meV per atom in nine of ten, but about one magnetic run in fifty ended in another state."}, "notes": ["The moments are spins alone, and a site's is that within a sphere whose radius is about 0.4 of its atom's shortest bond.", "A label such as O1 counts that element's sites, in the structure's order.", "Without a U, the gap in r²SCAN+rVV10 of a compound with moments on an open d shell can be several times too narrow."], "caution": "Some of these results are doubtful; see the notes after them.", "structure": {"cell": {"a": 5.2, "b": 8.632, "c": 9.044, "alpha": 74.99, "beta": 81.15, "gamma": 76.64}, "sites": [["Ni", "1a", 0, 0, 0], ["H", "2i", 0.0212, 0.5308, 0.3266], ["H", "2i", 0.2149, 0.798, 0.493], ["H", "2i", 0.1817, 0.1874, 0.2649], ["H", "2i", 0.2047, 0.5692, 0.8147], ["H", "2i", 0.2526, 0.5874, 0.4937], ["H", "2i", 0.2277, 0.9124, 0.6834], ["H", "2i", 0.2551, 0.4599, 1.0071], ["H", "2i", 0.3062, 0.1469, 0.4458], ["H", "2i", 0.3749, 0.3174, 0.2994], ["H", "2i", 0.4248, 0.0435, 0.7093], ["H", "2i", 0.4949, 0.7012, 0.3914], ["H", "2i", 0.497, 0.4186, 0.8578], ["H", "2i", 0.4989, 0.855, 0.9478], ["C", "2i", -0.003, 0.3491, 0.7504], ["C", "2i", 0.1378, 0.7604, 0.2818], ["C", "2i", 0.1532, 0.3176, 0.8721], ["C", "2i", 0.2822, 0.7065, 0.4242], ["C", "2i", 0.2825, 0.4505, 0.8874], ["C", "2i", 0.3503, 0.1909, 0.3218], ["C", "2i", 0.4011, 0.9162, 0.7358], ["O", "2i", 0.1526, 0.9016, 0.2], ["O", "2i", 0.1997, 0.1819, 0.9711], ["O", "2i", 0.3384, 0.8619, 0.8985]], "relaxed_in": "r²SCAN+rVV10", "starting_structure": "a measured one from the Crystallography Open Database"}, "values": {"magnetic_order": "ferromagnetic", "kind_of_order_is_decided_in_this_method": false, "net_moment_μB_per_formula_unit": 2.0, "magnetisation_T": 0.061, "site_moments_μB": {"Ni": 1.66, "O1": 0.04, "O2": 0.04}, "list_of_orders": [{"order": "spins opposed in all of the Ni–Ni pairs at 5.20 Å, all at 8.63 Å and none at 9.04 Å", "energy_meV_per_magnetic_atom": -0.3}, {"order": "spins opposed in all of the Ni–Ni pairs at 5.20 Å, all at 8.63 Å and all at 9.04 Å", "energy_meV_per_magnetic_atom": -0.3}, {"order": "spins opposed in all of the Ni–Ni pairs at 5.20 Å, none at 8.63 Å and none at 9.04 Å", "energy_meV_per_magnetic_atom": -0.3}, {"order": "spins opposed in all of the Ni–Ni pairs at 5.20 Å, none at 8.63 Å and all at 9.04 Å", "energy_meV_per_magnetic_atom": -0.3}, {"order": "parallel spins", "energy_meV_per_magnetic_atom": 0}]}, "ground_state": {"method": "r²SCAN+rVV10", "program": "dft", "energy_above_hull_meV_per_atom": 116}, "notes_on_the_results": {"notes": ["By their coarse meshes of k-points, the list's energies can be several meV off.", "The lowest orders that were compared lie within 1 meV per magnetic atom of each other, so in this method the crystal would order only below about 10 K, if at all, unless other pairs of spins couple more strongly.", "Its volume ends 7% smaller than in the measured structure from which it began. The calculation leaves out thermal and zero-point expansion.", "The magnetic order is undecided, since the lowest states are too close to rank with confidence. One of them has opposed spins and no net moment, and the values are for another.", "No state is clearly lower than this one, of those found from nine collinear starts. The list's distances and energies, per Ni, are from rougher runs with fewer k-points, on the structure relaxed from parallel spins. With the full k-points, and relaxed only where that promised a gain, the best other state lies 0.3 meV per Ni lower. That is so slight that parallel spins are shown by convention. The list leaves out further states, from 0.0 up.", "Removing the spin costs 1.8 eV with no atom moved, so that wasn't relaxed."]}}